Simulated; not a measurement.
{"formula": "Zn(NH3)CO3", "space_group": "Pna2_1", "property": "orbital make-up of the electronic states", "method": {"name": "r²SCAN+rVV10, with Löwdin's projections of the states", "program": "our DFT code", "known_error": "In our tests on 61 crystals, our DFT code and VASP agreed within 0.05 eV on a centre and 1 point on a share nine times in ten, but another choice of orbitals often changes a share by 10 to 60% of itself, and typically moves a centre by 0.1 eV, or by 0.3 for an early metal's d and 0.7 for a metal's p."}, "notes": ["Our DFT code projects the states on free atoms' orbitals, made orthogonal by Löwdin's method, and our own script averages over energy, so counts and shares are approximate.", "A shell's centre is the mean energy of the middle 80% of its filled states, over all its element's atoms, and its marks are the means around their 10% and 90% points. Its count includes its share of the bonds, so a formally empty shell has one too.", "What a shell has below the lowest energy that is counted, as in the 2s bands of N, O and F, is left out, so its count can be short.", "In our tests against measurement (in arXiv:1505.05245 and arXiv:2007.11150), r²SCAN put the d states of Zn and Cd 1.6 to 3.2 eV too high.", "Energies are from the valence-band top, and states are counted down to −12 eV, or −17 for Zn 3d. A shell may have gaps between its marks, so its centre is a mean and needn't be a level. Weight in a distant band can pull a mark far out, and the centre too.", "The shares of the highest filled and the lowest empty state are means over any states that are degenerate with them. Those within 0.3 eV can differ, since a flatter band nearby can outweigh that state.", "The remaining notes are on the crystal's structure and ground state.", "The gap in r²SCAN+rVV10 is typically 20 to 30% too narrow, by our tests."], "caution": "Some of these results are doubtful; see the notes after them.", "values": {"filled_shells": {"Zn 3d": {"electrons_per_atom": 9.9, "centre_eV": -4.28, "lower_mark_eV": -5.8, "upper_mark_eV": -2.4}, "C 2p": {"electrons_per_atom": 1.4, "centre_eV": -6.05, "lower_mark_eV": -7.2, "upper_mark_eV": -4.3}, "O 2p": {"electrons_per_atom": 4.9, "centre_eV": -3.29, "lower_mark_eV": -7.6, "upper_mark_eV": -0.6}, "N 2p": {"electrons_per_atom": 4.4, "centre_eV": -5.42, "lower_mark_eV": -7.1, "upper_mark_eV": -1.7}, "H 1s": {"electrons_per_atom": 0.4, "centre_eV": -6.67, "lower_mark_eV": -7.4, "upper_mark_eV": -5.1}}, "shares_within_0.3_eV_of_the_valence_band_top_percent": {"O 2p": 88, "Zn 3d": 9, "N 2p": 1, "the rest": 2}, "shares_within_0.3_eV_of_the_conduction_band_bottom_percent": {"H 1s": 21, "O 2p": 3, "C 2p": 1, "N 2p": 1, "the rest": 75}, "shares_of_the_highest_filled_state_percent": {"O 2p": 88, "Zn 3d": 10, "N 2p": 1, "the rest": 1}, "shares_of_the_lowest_empty_state_percent": {"H 1s": 21, "O 2p": 2, "the rest": 76}}, "structure": {"cell": {"a": 9.197, "b": 7.544, "c": 5.256}, "sites": [["Zn", "4a", 0.1426, 0.1825, 0], ["C", "4a", 0.122, 0.8616, 0.2578], ["O", "4a", 0.0148, 0.1065, 0.7241], ["O", "4a", 0.1606, 0.7188, 0.3731], ["O", "4a", 0.218, 0.9687, 0.1745], ["N", "4a", 0.0607, 0.3455, 0.2605], ["H", "4a", 0.0446, 0.6304, 0.7112], ["H", "4a", 0.0612, 0.2818, 0.4321], ["H", "4a", 0.11, 0.4654, 0.2861]], "relaxed_in": "r²SCAN+rVV10", "starting_structure": "a calculated one from the Materials Project"}, "ground_state": {"method": "r²SCAN+rVV10", "program": "our DFT code", "energy_above_hull_meV_per_atom": 3, "magnetic_order": "none"}, "notes_on_the_results": {"notes": ["The rest of the states lies in shells that aren't named, such as most elements' outer s, or in no orbital, as between the atoms. At the conduction-band bottom it is so large that the named shells are a poor description. Most metals' empty p shells aren't projected on, so their neighbours' counts and shares take in part of that weight."]}, "run_times": {"this_property": ["Our DFT code, r²SCAN+rVV10 single point with density of states (36 atoms, 60 k-points, 528-point k-mesh for the density of states): 1.7 min on 16 vCPUs (AMD EPYC)."]}}